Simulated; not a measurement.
{"formula": "Na3UF7", "space_group": "Cm", "property": "relaxed structure and formation energy", "method": {"name": "r²SCAN+U (U = 1 eV on uranium)", "program": "dft", "known_error": "On oxides and halides of Ce and uranium in our tests, it missed measured formation enthalpies by 0.04 eV per atom on average."}, "notes": ["A learned potential took the relaxation's first steps, and DFT finished it. No distortion of lower symmetry was looked for, except any that an order of spins or orbitals brings, so the crystal may be unstable against one.", "The values with spin–orbit coupling rest on a further run, with no atom moved and the spins started along c. All the others leave it out.", "The hull is built from a list of measured and predicted phases of these elements, in the same method. Most of those were relaxed by a learned potential and then loosely by DFT, which in a few left the potential's cell as it was.", "The energies of the metals with a U, and of O₂, F₂ and Cl₂, each have a shift that is fitted to measured formation enthalpies.", "In our tests on fluorides of Cr and Co, the method favoured the metal's higher valence by about 0.2 eV per metal atom, which bears on the energy above the hull.", "A label such as Na1 counts that element's sites, in the structure's order.", "The formation energy is relative to bcc Na, uranium's fitted energy and F₂'s fitted energy.", "Our list of phases has no other structure of this formula, so none was compared.", "The moments on uranium are the spins alone, without the orbital moment, which opposes the spin and is usually as large or larger. The real moments on uranium, and their order, may be quite different, or they may vanish.", "Uranium has no stable isotope, so this crystal is radioactive.", "The formation energy isn't corrected for spin–orbit coupling.", "In our tests on UO₂, CeO₂ and CeF₃, the gap in r²SCAN+U was about 1 to 3 eV too narrow (against the measured gaps in Chen and Kaltsoyannis, J. Phys. Chem. C 126, 11426, 2022; Lukens et al., Chemical Science, 2023; and Itoh et al., Journal of Luminescence, 2009).", "With spin–orbit coupling a gap in r²SCAN+U is usually too narrow, so it needn't be nearer the real one than the gap without.", "r²SCAN+U can choose the wrong magnetic order, or give one to a crystal that really has none."], "caution": "Some of these results are doubtful; see the notes after them.", "values": {"formation_energy_eV_per_atom": -3.45, "energy_above_hull_meV_per_atom": 50, "band_gap_eV": 2.01, "gap_is_direct": false, "least_direct_gap_eV": 2.03, "density_g_per_cm3": 4.37, "volume_Å3_per_atom": 15.19, "magnetic_order": "ferromagnetic", "kind_of_order_is_decided_in_this_method": false, "net_moment_μB_per_formula_unit": 2.0, "band_gap_with_spin_orbit_eV": 1.77, "dimensions_of_bonding": 3, "is_polar": true, "nearest_neighbours_Å": {"U–F": 2.21, "Na–F": 2.24}, "neighbours": {"Na1": "5 F (1 at 2.24, 3 at 2.25 and 1 at 2.28 Å)", "Na2": "7 F at 2.31 to 2.52 Å", "U": "7 F at 2.21 to 2.31 Å", "F1 and F5": "3 Na at 2.25 to 2.40 Å and 1 U at 2.25 to 2.31 Å", "F2 and F3": "1 U at 2.22 to 2.23 Å and 3 Na at 2.24 to 2.52 Å", "F4": "1 U at 2.21 Å and 2 Na at 2.31 and 2.46 Å"}, "shortest_distances_of_other_pairs_Å": {"Na–Na": 3.51, "Na–U": 3.55}, "lowest_mixture_of_other_formulas": [{"formula": "Na2UF6", "space_group": "P3", "share_of_atoms": 0.818, "formation_energy_eV_per_atom": -3.619, "structure_is_from": "the Materials Project"}, {"formula": "NaF", "space_group": "Fm-3m", "share_of_atoms": 0.182, "formation_energy_eV_per_atom": -2.962, "structure_is_from": "the Materials Project"}], "energy_above_that_mixture_meV_per_atom": 50}, "measured": ["Measured on Na3UF7 (tetragonal, I4/mmm): density 4.49 g/cm³."], "structure": {"cell": {"a": 7.677, "b": 8.149, "c": 6.431, "beta": 123.84}, "sites": [["Na", "2a", 0, 0, 0], ["Na", "4b", 0.0364, 0.2677, 0.5977], ["U", "2a", 0.49, 0, 0.0635], ["F", "2a", 0.1337, 0, 0.7652], ["F", "2a", 0.3537, 0, 0.292], ["F", "2a", 0.6638, 0, 0.8791], ["F", "4b", 0.19, 0.3159, 0.3541], ["F", "4b", 0.4044, 0.2413, 0.8597]], "relaxed_in": "r²SCAN+U (U = 1 eV on uranium)", "before_relaxation": {"source": "a calculated one from the Alexandria database", "space_group": "Cm", "cell": {"a": 7.699, "b": 8.384, "c": 6.417, "beta": 122.73}, "sites": [["Na", "2a", 0, 0, 0], ["Na", "4b", 0.0463, 0.2635, 0.6128], ["U", "2a", 0.4989, 0, 0.0799], ["F", "2a", 0.1492, 0, 0.7725], ["F", "2a", 0.3517, 0, 0.2956], ["F", "2a", 0.6619, 0, 0.8822], ["F", "4b", 0.2059, 0.3279, 0.375], ["F", "4b", 0.4145, 0.2409, 0.8897]]}}, "notes_on_the_results": {"notes": ["The lowest orders that were compared lie within 1 meV per magnetic atom of each other, so in this method the crystal would order only below about 10 K, if at all, unless other pairs of spins couple more strongly.", "Through its 5 F, Na1 shares edges with 4 Na and 1 U, and corners with 2 Na (Na–F–Na 122°) and 3 U. Through its 7 F, Na2 shares edges with 5 Na and 3 U, and corners with 2 Na and 1 U. Through its 7 F, U shares edges with 7 Na, and corners with 5 Na.", "The magnetic order is undecided, since the lowest states are too close to rank with confidence.", "An order of the f orbitals strains the crystal by up to 0.5% and shifts atoms by up to 0.06 Å, which is averaged out in the structure that is given. Before that averaging, U has 7 F at 2.21 to 2.31 Å.", "Occupations of the f shells' natural orbitals, out of 1 for each spin, with U = 1 eV on uranium: U, majority 0.99 × 2, 0.10, 0.08, 0.06, 0.05, 0.04 and minority 0.09, 0.06 × 2, 0.04 × 2, 0.03, 0.02. These 5f orbitals are found without spin–orbit coupling, which would mix them, so the real states are combinations of them.", "The electrons with a U may settle in several states, and this is the lowest that a search found in this cell. The orbitals with a U have less symmetry than the starting structure, and the atoms were free to follow.", "The band gap is indirect, from the zone-boundary point k = (1, 0, −0.5) to the zone-boundary point k = (0, 0, 0.5). Both edges of the gap belong to the majority spin. The least direct gap within one spin lies at the zone-boundary point k = (0, 1, 0). Here k is in the reciprocal axes of the conventional cell."]}, "run_times": {"relaxation_and_ground_state": ["The learned potential PET-OMat, first guess at the structure, which DFT may not use (11 atoms): 10 s on 4 vCPUs (AMD EPYC).", "r²SCAN+U single point, 8 runs (11 atoms): from 21 s (4×4×4 k-mesh, light settings) to 2.5 min (4×4×4 k-mesh, spin-polarised) on 4 vCPUs (Intel Xeon), summing to 8.5 min.", "r²SCAN+U single point, 7 runs (22 atoms, 32 k-points, spin-polarised, light settings): 7 to 32 s each on 16 vCPUs, summing to 2.4 min.", "r²SCAN+U search for the lowest filling of the orbitals, 3 runs (11 atoms, spin-polarised, light settings): from 43 s (3×3×3 k-mesh) to 2.4 min (16 k-points) on 4 vCPUs (Intel Xeon), summing to 5.0 min.", "r²SCAN+U relaxation, 6 runs (spin-polarised): from 40 s (11 atoms, 4×4×4 k-mesh, 4 steps) to 4.8 min (11 atoms, 60 k-points, 15 steps) on 16 vCPUs, summing to 20 min.", "r²SCAN+U single point with band energies, 2 runs (11 atoms, 288 k-points, spin-polarised): 78 s (bands at 52 k-points) and 85 s (bands at 203 k-points) on 16 vCPUs (Intel Xeon).", "r²SCAN+U single point with band energies (11 atoms, 45 k-points, bands at 19 k-points, spin-polarised): 73 s on 4 vCPUs (Intel Xeon).", "r²SCAN+U+SOC single point with band energies, 2 runs (11 atoms, 45 k-points): 2.4 min (bands at 19 k-points) and 6.1 min (with a search for the band edges over many further k-points) on 16 vCPUs (Intel Xeon).", "Together these used 9.9 vCPU-hours."]}}